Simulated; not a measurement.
{"formula": "Rb7Au5H2", "space_group": "Immm", "property": "orbital make-up of the electronic states", "method": {"name": "r²SCAN, with Löwdin's projections of the states", "program": "our DFT code", "known_error": "In our tests on 61 crystals, our DFT code and VASP agreed within 0.05 eV on a centre and 1 point on a share nine times in ten, but another choice of orbitals often changes a share by 10 to 60% of itself, and typically moves a centre by 0.1 eV, or by 0.3 for an early metal's d and 0.7 for a metal's p."}, "notes": ["Our DFT code projects the states on free atoms' orbitals, made orthogonal by Löwdin's method, and our own script averages over energy, so counts and shares are approximate.", "A shell's centre is the mean energy of the middle 80% of its filled states, over all its element's atoms, and its marks are the means around their 10% and 90% points. Its count includes its share of the bonds, so a formally empty shell has one too.", "Energies are from the Fermi level, and states are counted down to −12 eV, or −17 for Rb 4p. A shell may have gaps between its marks, so its centre is a mean and needn't be a level. Weight in a distant band can pull a mark far out, and the centre too.", "Densities of states are of both spins, and are converged to about 5%, except beside narrow peaks and in dips. Those at the Fermi level are averaged over about 0.1 eV, so beside a steep edge they take in its tail.", "The empty d shell of Rb isn't projected on, though those of Ca, Sr and Ba are. So the other atoms' figures take in part of that weight, and can read up to about a fifth higher than they would beside one of those three.", "These states are calculated without spin–orbit coupling, which would split Au 5d and Rb 4p."], "caution": "Some of these results are doubtful; see the notes after them.", "values": {"filled_shells": {"Rb 4p": {"electrons_per_atom": 6.0, "centre_eV": -13.28, "lower_mark_eV": -13.8, "upper_mark_eV": -13.0}, "Au 5d": {"electrons_per_atom": 9.9, "centre_eV": -4.24, "lower_mark_eV": -5.3, "upper_mark_eV": -4.0}, "H 1s": {"electrons_per_atom": 1.3, "centre_eV": -5.9, "lower_mark_eV": -9.0, "upper_mark_eV": -4.7}}, "states_at_the_fermi_level_per_eV_per_atom": 0.31, "mean_states_per_eV_per_atom_in_ranges_from_the_fermi_level": {"−1.5 to 0 eV": 0.095, "−0.3 to 0 eV": 0.32, "0 to 0.3 eV": 0.34, "0 to 1.5 eV": 0.57}, "shares_at_the_fermi_level_percent": {"H 1s": 1, "Au 5d": 1, "the rest": 98}, "states_at_the_fermi_level_per_eV_per_atom_of_its_element": {"Au 5d": 0.007, "H 1s": 0.02}}, "structure": {"cell": {"a": 5.953, "b": 8.912, "c": 17.34}, "sites": [["Rb", "2a", 0, 0, 0], ["Rb", "4h", 0, 0.2099, 0.5], ["Rb", "8l", 0, 0.2772, 0.1836], ["Au", "2d", 0.5, 0, 0.5], ["Au", "4i", 0, 0, 0.3297], ["Au", "4j", 0.5, 0, 0.1351], ["H", "4g", 0, 0.3158, 0]], "relaxed_in": "r²SCAN", "starting_structure": "a calculated one, made by putting other elements into a structure from the Materials Project or the Crystallography Open Database and relaxing it with the learned potential PET-OMat"}, "ground_state": {"method": "r²SCAN", "program": "our DFT code", "energy_above_hull_meV_per_atom": 53, "magnetic_order": "none"}, "notes_on_the_results": {"notes": ["Within 1.5 eV of the Fermi level the density of states, per eV and atom and averaged over about 0.1 eV, is highest (0.74) at +0.80 eV. Unaveraged, it is under 0.002, as in a gap or a very light band, from about −2.77 to −0.67 eV.", "The rest of the states lies in shells that aren't named, such as most elements' outer s, or in no orbital, as between the atoms. At the Fermi level it is so large that the named shells are a poor description. Most metals' empty p shells aren't projected on, so their neighbours' counts and shares take in part of that weight."]}, "run_times": {"this_property": ["Our DFT code, r²SCAN single point with density of states (14 atoms, 7×7×7 k-mesh, 12×12×12 k-mesh for the density of states): 2.5 min on 16 vCPUs (Intel Xeon)."]}}